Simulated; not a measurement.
{"formula": "Fe2CoPd3", "space_group": "Cmmm", "property": "magnetic moments under pressure", "method": {"name": "r²SCAN, from cells of slightly less and more volume with the shape and atoms relaxed, at 0 K", "program": "dft", "known_error": "In our tests of r²SCAN on three strongly magnetic metals, the net moment's fall with pressure was within 12% of the measured one in two of them, but three times too small in YFe₂, and in 29 crystals whose d ln m/d ln V was 1 or more, another meta-GGA found no magnetic order in half, and typically differed by a factor of two in the rest."}, "notes": ["The remaining notes are on the crystal's structure and ground state.", "r²SCAN puts the magnetic metals Cr, Fe and Co too low in energy beside many of their compounds, so one that has been made can seem unstable, most of all where that element is among its competing phases.", "r²SCAN can give a metal moments that are too large, or that the real one lacks, and can choose the wrong order."], "structure": {"cell": {"a": 3.771, "b": 11.561, "c": 3.728}, "sites": [["Fe", "4i", 0, 0.3391, 0], ["Co", "2a", 0, 0, 0], ["Pd", "2c", 0.5, 0, 0.5], ["Pd", "4j", 0, 0.1669, 0.5]], "relaxed_in": "r²SCAN", "starting_structure": "a calculated one from the Alexandria database"}, "values": {"log_moment_slope_with_log_volume": 0.35, "hydrostatic_bulk_modulus_GPa": 176}, "ground_state": {"method": "r²SCAN", "program": "dft", "energy_above_hull_meV_per_atom": 93, "magnetic_order": "ferromagnetic"}, "notes_on_the_results": {"notes": ["With 2% less and more volume (steps of 0.02 in ln V), and the shape and atoms relaxed, in the same magnetic order, the pressure changes by +3.70 and −3.33 GPa, which is a bulk modulus of 176 GPa. Each 1% of volume changes a by 0.31%, b by 0.43% and c by 0.26%.", "The integral of the spin density's size, which is 1.77 μB per atom, changes by −0.72% when squeezed and by +0.70% when stretched, so d ln m/d ln V is 0.35. The net moment changes by −0.073 and +0.072 μB per formula unit."]}, "run_times": {"this_property": ["r²SCAN relaxation in a fixed cell, 8 runs (6 atoms, 1,080 k-points, spin-polarised): from 20 s (1 step) to 55 s (4 steps) on 16 vCPUs (Intel Xeon), summing to 4.9 min."]}}